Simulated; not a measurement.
{"material": "amorphous Si₉₃Ca₇ oxynitride with 18% N", "nominal_atomic_percent": {"Ca": 2.53, "N": 11.5, "O": 52.4, "Si": 33.57}, "how_its_cells_were_made": "The learned potential PET-MAD-S 1.6 cooled 6 melts of about 104 atoms (starting temperature 3700 to 4400 K) at 82 to 98 K/ps, with its pressure corrected to DFT's, to 45% of their starting temperature, and then to 300 K in a few ps. VASP, in r²SCAN+rVV10 without spin, then relaxed each glass's atoms and volume at 0 K. Springs kept the hot anions from pairing. So fast a quench leaves more disorder than a real glass has, and the composition may really crystallise or unmix.", "cell": "Number 3 of 6. One cell's values scatter about the glass's.", "atoms_in_the_cell": {"Ca": 3, "N": 12, "O": 55, "Si": 35}, "structure": {"method": "A learned potential's quench, last relaxed in r²SCAN+rVV10 by our DFT code.", "cubic_cell_side_angstrom": 11.545, "positions_angstrom": {"Ca": [[3.09, 5.98, 1.73], [2.44, 3.29, 10.24], [6.5, 8.43, 4.76]], "N": [[0.29, 0.55, 7.63], [5.02, 0.57, 6.64], [8.28, 8.29, 0.53], [7.61, 6.21, 2.77], [4.06, 9.79, 8.04], [7.92, 5.62, 10.95], [3.17, 4.48, 8.5], [4.95, 6.03, 10.27], [5.96, 6.95, 0.72], [5.51, 8.91, 10.16], [1.89, 2.97, 6.32], [6.79, 9.89, 7.75]], "O": [[3.62, 0.05, 3.75], [4.6, 3.11, 6.59], [6.51, 3.79, 3.53], [0.72, 11.41, 10.37], [3.22, 10.33, 10.71], [1.34, 0.54, 2.47], [0.23, 2.27, 9.93], [11.49, 9.9, 6.08], [0.52, 7.68, 4.82], [9.42, 10.72, 7.44], [6.18, 5.93, 5.11], [1.42, 2.96, 3.5], [3.37, 7.21, 8.47], [9.72, 5.06, 1.46], [5.02, 2.24, 1.96], [2.2, 8.7, 6.48], [8.36, 8.67, 5.89], [7.97, 7.89, 9.34], [6.61, 8.81, 2.67], [8.88, 1.53, 4.62], [7.53, 11.11, 5.61], [10.23, 9.94, 11.2], [7.69, 2.06, 1.88], [5.24, 11.52, 9.65], [7.08, 1.39, 10.98], [0.55, 2.55, 0.87], [2.49, 0.3, 6.02], [2.28, 1.49, 8.61], [0.76, 5.11, 4.89], [10.39, 4.03, 10.81], [11.39, 9.63, 8.78], [10.27, 6.37, 3.64], [9.64, 1.65, 0.06], [11.02, 2.84, 5.24], [1.08, 8.99, 11.22], [10.09, 6.67, 10.77], [3.55, 5.23, 5.86], [10.63, 1.97, 2.83], [7.86, 10.28, 10.23], [4.54, 2.17, 10.91], [1.19, 6.37, 2.58], [8.33, 11.16, 1.05], [1.66, 9.93, 4.11], [5.42, 5.72, 7.65], [4.58, 7.65, 6.2], [6.34, 1.23, 4.0], [5.98, 2.24, 8.71], [3.29, 3.96, 0.68], [9.15, 4.04, 3.75], [3.46, 7.95, 0.19], [2.65, 9.99, 1.71], [7.1, 2.16, 6.38], [4.75, 10.06, 5.54], [5.99, 4.08, 0.44], [4.8, 5.76, 2.96]], "Si": [[8.18, 10.01, 6.65], [0.05, 9.91, 10.37], [11.03, 10.56, 7.45], [4.94, 7.58, 11.07], [6.39, 2.35, 2.83], [3.24, 3.96, 6.9], [6.22, 5.39, 3.51], [4.94, 6.05, 6.14], [9.54, 5.25, 11.42], [5.67, 2.06, 7.13], [4.42, 10.13, 9.67], [0.92, 3.53, 4.98], [4.2, 5.78, 8.76], [7.02, 9.23, 9.33], [7.14, 7.65, 1.76], [0.34, 6.37, 3.89], [2.56, 9.33, 0.25], [3.52, 8.33, 7.3], [5.32, 10.49, 7.1], [8.66, 9.91, 0.07], [8.18, 1.18, 0.62], [6.26, 5.53, 11.33], [9.16, 5.46, 2.93], [0.81, 0.94, 9.2], [3.97, 11.52, 5.35], [0.65, 2.01, 2.43], [1.74, 1.36, 6.98], [5.75, 1.44, 10.08], [1.1, 9.04, 5.35], [10.9, 2.59, 11.29], [2.32, 10.91, 3.02], [7.46, 1.11, 5.18], [4.66, 3.16, 0.69], [9.88, 2.65, 4.11], [8.54, 7.24, 10.71]]}}, "density": {"method": "The volume that VASP's r²SCAN+rVV10 gave after the learned potential's quench.", "known_error": "It was 4% from the measured density (root mean square) in 45 oxide glasses and dense films.", "g_per_cm3": 2.32}, "thermal_conductivity": {"method": "Calculated by the harmonic theory of Allen and Feldman, in r²SCAN+rVV10 without spin, by our plane-wave PAW DFT code. That relaxed the cell's atoms again at its volume, to 0.003 eV/Å, and found its force constants by perturbation theory, at 500 eV and Γ. They were interpolated to 4×4×4 wavevectors, with the long-ranged forces of the Born charges. A mode's diffusivity sums its couplings to the others by the heat flux, and we gave that sum's delta function a Gaussian's standard deviation of 1.5 meV, which is four spacings of the lower half of the modes. The modes have Bose–Einstein statistics, and the structure is frozen at every temperature. Anharmonicity, the long free paths of sound waves, any electrons' heat and a film's interfaces are left out.", "known_error": "It usually reads low, and it failed its check on films. For about 55 bulk oxide glasses at room temperature, it gave a median 0.8 of the measured value, and 0.65 to 1.1 for eight in ten. About a quarter of those were measured as diffusivities, which we multiplied by our own heat capacities. For 19 oxide and nitride films the median was 0.8 too, but that range was 0.5 to 1.6, and it predicted the changes between one laboratory's films no better than assuming none. In–Zn and In–Ga–Zn oxides read 0.45 to 0.75, and no oxide of Hf or Zr could be checked. Other temperatures are nearly unchecked, and the cold values can be much lower still, as Si₃N₄'s was at 100 K.", "at_300_k_w_per_m_k": 0.9, "along_x_y_and_z_at_300_k_w_per_m_k": [0.841, 0.896, 0.963], "by_temperature_w_per_m_k": {"100 K": 0.419, "150 K": 0.603, "200 K": 0.733, "250 K": 0.829, "300 K": 0.9, "400 K": 0.998, "500 K": 1.06, "600 K": 1.1}}, "dielectric_response": {"method": "Perturbation theory in r²SCAN+rVV10 by our DFT code, on a shifted 2×2×2 mesh, with the ions' part from the harmonic modes at Γ. One soft mode can dominate that part in a cell.", "known_error": "These weren't themselves checked against measurements. In 356 oxide cells both constants were a median 2% above those of a method in VASP, whose static constant erred by about 25% against measured oxides. That one was 1.6 to 1.8 times too high for five of nine films with much La or Zr, and only 0.4 to 0.6 of the four highest measured constants, those of Nb₂O₅, SrTa₂O₆, LaLuO₃ and a bismuth borate.", "electronic_dielectric_constant": 2.39, "static_dielectric_constant": 4.67, "mean_born_charges_e": {"Ca": 2.29, "N": -2.0, "O": -1.69, "Si": 3.14}}, "run_times": ["r²SCAN+rVV10 relaxation, perturbation theory with a field and Allen–Feldman sums in our DFT code (105 atoms): 499 s on 16 vCPUs (AMD EPYC)."]}